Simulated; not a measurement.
{"formula": "BaNiN3", "space_group": "C2/m", "property": "large polarons", "method": {"name": "r²SCAN, by Fröhlich's model and Feynman's solution of it, from the band masses, the Born charges and the vibrations at Γ", "program": "dft", "known_error": "In our tests on six simple semiconductors and halides, the electrons' coupling lay within 20% of the value that follows from measurements in five (listed by Devreese, arXiv:cond-mat/0004497) and was half of it in CuCl (whose measured phonon we took from memory), and holes, edges of d or f bands and compounds of Pb, Bi or Po weren't tested."}, "notes": ["Masses are in electron masses, at the polar phonons' energy from each band edge, and α is the Fröhlich coupling. The model leaves out short-range forces, which can trap a carrier whatever its α.", "Here k is in the reciprocal vectors of the cell that is given."], "caution": "Some of these results are doubtful; see the notes after them.", "structure": {"cell": {"a": 11.519, "b": 4.411, "c": 7.71, "beta": 101.69}, "sites": [["Ba", "4i", 0.1726, 0, 0.2976], ["Ni", "4i", 0.4647, 0, 0.3572], ["N", "4i", 0.3549, 0, 0.9935], ["N", "4i", 0.3755, 0, 0.5303], ["N", "4i", 0.4014, 0, 0.1404]], "relaxed_in": "r²SCAN", "starting_structure": "a calculated one from the Alexandria database"}, "values": {"electron_frohlich_coupling": 2.91, "electron_polaron_binding_meV": 97, "electron_polaron_mass_m_e": null, "hole_frohlich_coupling": null, "hole_polaron_binding_meV": null, "hole_polaron_mass_m_e": null, "mean_longitudinal_polar_phonon_meV": 31}, "ground_state": {"method": "r²SCAN", "program": "dft", "energy_above_hull_meV_per_atom": 55, "magnetic_order": "none"}, "notes_on_the_results": {"notes": ["ε∞ is 6.92 and ε₀ is 11.5, and 1/ε∞ − 1/ε₀, as a mean over directions, is 0.0630. The longitudinal polar modes that screen most lie between 14 and 79 meV. One mean stands for them only roughly.", "Electrons, at a point near k = (1, 0, −0.17): the conductivity mass is 4.8, and α uses ⟨√m⟩² = 4.8. Summed over the polar modes, α is 2.91, and with a mean phonon of 32 meV the length √(ħ/2mω) is 5.0 Å. The polaron is bound by 97.0 meV, and its mass is 11. With the band's anisotropy, the coupling adds to the polaron's mass, to first order, as α = 3.86 would in a round band. By direction and band, the masses run from about 2.6 to 21 or more, so one mass stands for them only roughly. So heavy a carrier, with so short a length, may really be a small polaron, which this model doesn't describe. The band is no ellipsoid, and by a rough estimate its warping could change the polaron's mass by over a fifth. So the polaron's mass counts as no value.", "Holes, at a point near k = (0.97, 0.19, −0.53): the conductivity mass is 6.3, and α uses ⟨√m⟩² = 11. Summed over the polar modes, α is 4.59, and with a mean phonon of 31 meV the length √(ħ/2mω) is 3.3 Å. The polaron is bound by 151 meV, and its mass is 61. With the band's anisotropy, the coupling adds to the polaron's mass, to first order, as α = 8.35 would in a round band. By direction and band, the masses run from about 1.7 to 88 or more, so one mass stands for them only roughly. The polaron's mass is unsure, since at so strong a coupling it rises steeply with any error in α, and the carrier may trap itself. Many carriers would lie further from the edge than the band was followed, so the conductivity mass and the polaron's mass are rough. None of these numbers for the holes counts as a value, since in r²SCAN another valley at a point near k = (0, 0.57, 0), or a flat stretch of the band, lies within 0.05 eV of their edge, and the model leaves that out.", "Each band within 0.12 eV of an edge is calculated out to 0.4 Å⁻¹ from it, and interpolated smoothly between the calculated directions. The conductivity mass is from the carriers' mean squared speed in those bands, by Boltzmann's weights. Their kT is set to two fifths of the phonons' energy, so that a parabolic band's current would be carried at that energy.", "For the coupling and the range of masses, a band is taken as a parabola in each direction, which understates α and the polaron's mass where it flattens further out. Where it doesn't reach the phonons' energy, the parabola is fitted where it comes nearest to that, and is rough. In the coupling, a split-off band counts by its Boltzmann factor at 300 K, or is left out if it's over 0.04 eV away and flat in some direction. A polaron's mass is the conductivity mass times the factor that Feynman's whole solution gives for the ellipsoid that best fits its band.", "With so narrow a calculated gap, ε∞ and a light band's mass can be far off, and the polarons' values with them.", "The remaining notes are on the crystal's structure and ground state.", "At its size, the gap in r²SCAN is typically 20 to 40% too narrow, by our tests, and can be under half the real one."]}, "run_times": {"this_property": ["r²SCAN DFPT Γ-point phonons, permittivity and Born charges with their ground state (10 atoms, 200 k-points, further k-points of its own for the field's response): 57 s on 16 vCPUs (Intel Xeon).", "r²SCAN single point with band energies, 2 runs (10 atoms, 120 k-points): 11 s (bands at 197 k-points) and 14 s (bands at 393 k-points) on 16 vCPUs (Intel Xeon).", "r²SCAN single point with band energies, 4 runs (10 atoms, 120 k-points): from 18 s (bands at 1 k-point) to 26 s (bands at 30 k-points) on 4 vCPUs (Intel Xeon), summing to 82 s.", "r²SCAN single point with band energies, 3 runs (10 atoms, 120 k-points): from 9 s (bands at 15 k-points) to 37 s (bands at 30 k-points) on 4 vCPUs (Intel Xeon), summing to 68 s.", "Together these used 32 vCPU-minutes."]}}